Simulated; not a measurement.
{"formula": "Pd2InBi", "space_group": "P4/mmm", "property": "orbital make-up of the electronic states", "method": {"name": "r²SCAN, with Löwdin's projections of the states", "program": "our DFT code", "known_error": "In our tests on 61 crystals, our DFT code and VASP agreed within 0.05 eV on a centre and 1 point on a share nine times in ten, but another choice of orbitals often changes a share by 10 to 60% of itself, and typically moves a centre by 0.1 eV, or by 0.3 for an early metal's d and 0.7 for a metal's p."}, "notes": ["Our DFT code projects the states on free atoms' orbitals, made orthogonal by Löwdin's method, and our own script averages over energy, so counts and shares are approximate.", "A shell's centre is the mean energy of the middle 80% of its filled states, over all its element's atoms, and its marks are the means around their 10% and 90% points. Its count includes its share of the bonds, so a formally empty shell has one too.", "Energies are from the Fermi level, and states are counted down to −12 eV, or −17 for In 5s, In 5p, Bi 6s and Bi 6p. A shell may have gaps between its marks, so its centre is a mean and needn't be a level. Weight in a distant band can pull a mark far out, and the centre too.", "Densities of states are of both spins, and are converged to about 5%, except beside narrow peaks and in dips. Those at the Fermi level are averaged over about 0.1 eV, so beside a steep edge they take in its tail.", "The rest of the states lies in shells that aren't named, such as most elements' outer s, or in no orbital, as between the atoms. Most metals' empty p shells aren't projected on, so their neighbours' counts and shares take in part of that weight.", "These states are calculated without spin–orbit coupling, which would split Bi 6p and In 5p."], "values": {"filled_shells": {"Pd 4d": {"electrons_per_atom": 9.4, "centre_eV": -3.05, "lower_mark_eV": -4.5, "upper_mark_eV": -1.7}, "In 5s": {"electrons_per_atom": 1.1, "centre_eV": -6.61, "lower_mark_eV": -8.5, "upper_mark_eV": -2.0}, "In 5p": {"electrons_per_atom": 2.0, "centre_eV": -3.91, "lower_mark_eV": -7.9, "upper_mark_eV": -0.7}, "Bi 6s": {"electrons_per_atom": 1.9, "centre_eV": -10.69, "lower_mark_eV": -12.8, "upper_mark_eV": -2.9}, "Bi 6p": {"electrons_per_atom": 3.0, "centre_eV": -3.49, "lower_mark_eV": -6.7, "upper_mark_eV": -0.6}}, "states_at_the_fermi_level_per_eV_per_atom": 0.39, "mean_states_per_eV_per_atom_in_ranges_from_the_fermi_level": {"−1.5 to 0 eV": 0.43, "−0.3 to 0 eV": 0.39, "0 to 0.3 eV": 0.37, "0 to 1.5 eV": 0.28}, "shares_at_the_fermi_level_percent": {"Bi 6p": 31, "Pd 4d": 27, "In 5p": 22, "In 5s": 6, "Bi 6s": 5, "the rest": 9}, "states_at_the_fermi_level_per_eV_per_atom_of_its_element": {"Pd 4d": 0.21, "In 5s": 0.094, "In 5p": 0.34, "Bi 6s": 0.085, "Bi 6p": 0.48}}, "structure": {"cell": {"a": 3.347, "c": 6.972}, "sites": [["Pd", "2g", 0, 0, 0.2137], ["In", "1c", 0.5, 0.5, 0], ["Bi", "1d", 0.5, 0.5, 0.5]], "relaxed_in": "r²SCAN", "starting_structure": "a calculated one from the Alexandria database"}, "ground_state": {"method": "r²SCAN", "program": "our DFT code", "energy_above_hull_meV_per_atom": 91, "magnetic_order": "none"}, "notes_on_the_results": {"notes": ["Within 1.5 eV of the Fermi level the density of states, per eV and atom and averaged over about 0.1 eV, is highest (0.97) at the lower end of that range. Within 1.5 eV of the Fermi level it is lowest (0.15) at +1.30 eV."]}, "run_times": {"this_property": ["Our DFT code, r²SCAN single point with density of states (4 atoms, 605 k-points, 4,000-point k-mesh for the density of states): 48 s on 4 vCPUs (Intel Xeon)."]}}